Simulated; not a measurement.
{"formula": "Ti2GaB2", "space_group": "Cmmm", "property": "orbital make-up of the electronic states", "method": {"name": "r²SCAN, with Löwdin's projections of the states", "program": "our DFT code", "known_error": "In our tests on 61 crystals, our DFT code and VASP agreed within 0.05 eV on a centre and 1 point on a share nine times in ten, but another choice of orbitals often changes a share by 10 to 60% of itself, and typically moves a centre by 0.1 eV, or by 0.3 for an early metal's d and 0.7 for a metal's p."}, "notes": ["Our DFT code projects the states on free atoms' orbitals, made orthogonal by Löwdin's method, and our own script averages over energy, so counts and shares are approximate.", "A shell's centre is the mean energy of the middle 80% of its filled states, over all its element's atoms, and its marks are the means around their 10% and 90% points. Its count includes its share of the bonds, so a formally empty shell has one too.", "Energies are from the Fermi level, and states are counted down to −17 eV. A shell may have gaps between its marks, so its centre is a mean and needn't be a level. Weight in a distant band can pull a mark far out, and the centre too.", "Densities of states are of both spins, and are converged to about 5%, except beside narrow peaks and in dips. Those at the Fermi level are averaged over about 0.1 eV, so beside a steep edge they take in its tail.", "The rest of the states lies in shells that aren't named, such as most elements' outer s, or in no orbital, as between the atoms. Most metals' empty p shells aren't projected on, so their neighbours' counts and shares take in part of that weight."], "values": {"filled_shells": {"Ti 3d": {"electrons_per_atom": 2.9, "centre_eV": -2.66, "lower_mark_eV": -6.8, "upper_mark_eV": -0.6}, "Ga 4s": {"electrons_per_atom": 1.0, "centre_eV": -7.94, "lower_mark_eV": -10.4, "upper_mark_eV": -4.6}, "Ga 4p": {"electrons_per_atom": 2.3, "centre_eV": -3.95, "lower_mark_eV": -8.6, "upper_mark_eV": -1.7}, "B 2p": {"electrons_per_atom": 2.6, "centre_eV": -4.83, "lower_mark_eV": -9.3, "upper_mark_eV": -2.2}}, "states_at_the_fermi_level_per_eV_per_atom": 0.32, "mean_states_per_eV_per_atom_in_ranges_from_the_fermi_level": {"−1.5 to 0 eV": 0.28, "−0.3 to 0 eV": 0.25, "0 to 0.3 eV": 0.52, "0 to 1.5 eV": 0.65}, "shares_at_the_fermi_level_percent": {"Ti 3d": 82, "Ga 4p": 8, "B 2p": 6, "the rest": 4}, "states_at_the_fermi_level_per_eV_per_atom_of_its_element": {"Ti 3d": 0.66, "Ga 4s": 0.007, "Ga 4p": 0.12, "B 2p": 0.048}}, "structure": {"cell": {"a": 3.03, "b": 11.13, "c": 3.316}, "sites": [["Ti", "4i", 0, 0.1417, 0], ["Ga", "2c", 0.5, 0, 0.5], ["B", "4j", 0, 0.2882, 0.5]], "relaxed_in": "r²SCAN", "starting_structure": "a calculated one from the Open Quantum Materials Database"}, "ground_state": {"method": "r²SCAN", "program": "our DFT code", "energy_above_hull_meV_per_atom": 69, "magnetic_order": "none"}, "notes_on_the_results": {"notes": ["Within 1.5 eV of the Fermi level the density of states, per eV and atom and averaged over about 0.1 eV, is highest (0.88) at +0.55 eV. Within 1.5 eV of the Fermi level it is lowest (0.21) at −0.55 eV."]}, "run_times": {"this_property": ["Our DFT code, r²SCAN single point with density of states (5 atoms, 1,584 k-points, 9,680-point k-mesh for the density of states): 16 s on 16 vCPUs (AMD EPYC)."]}}